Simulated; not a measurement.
{"material": "amorphous SiO₂/largely crystalline HfO₂ with an oxide layer of 50% In and 50% Li, at 3.6×10¹⁴ cations/cm²", "family": "thinner and thicker dipole layers between amorphous silica and largely crystalline hafnia", "design": {"dopant": "Li", "codopant": "In", "share": 50, "cations": 4}, "added_cations_1e14_per_cm2": {"In": 1.81, "Li": 1.81}, "method": "Learned potentials made this structure. NEP89 quenched the two films, and PET-MAD relaxed them, and then, with every mass set to 25 u, melted the middle of the stack at 5000 K, held it at 3200 K for 4.5 ps, cooled it to 1400 K in 9 ps and then to 100 K, and relaxed it. r²SCAN at 500 eV (PAW, Γ point, dipole correction) then relaxed it for up to 12 steps, towards 0.12 eV/Å. Atoms tagged 0 stayed where the potentials put them, and those tagged 2 moved as one body. The undoped stacks' and crystalline oxides' values were calculated beforehand in the DFT code, with the same PAW files. A threshold shift is the vacuum step of a blank, which is the same stack with a layer of HfO₂, less this stack's. The blank's layer has as many cations as this one. What HSE06 adds to the blank is taken from a blank with eight. No cell was tested for whether bonds still join the silica to the hafnia.", "check_against_measurements": "At this dose the method failed its check. With La, Al and Y, mean shifts from the blank were 0.165 V off, where predicting no shift gives 0.166, though the three came out in the measured order. From the stack with no layer, which wasn't the check's zero, they were 0.05 V off. The measured values were interpolated or scaled from other doses, and the other elements and quantities are unchecked at this one. No measured shift was compared for In. No measured shift was compared for Li.", "limits": "There is no silicon channel, gate metal or fixed charge, and the layer was put at the interface by hand. The potentials have no explicit long-range electrostatics. PET-MAD's energies favour large dipoles more than r²SCAN's do, so it probably exaggerates differences between layers. The slab's free faces can set its gap. The melt's height is fixed by an assumed volume for each oxide, which the added thickness mostly repeats.", "note": "This is one small glass. Its step scatters from glass to glass by 0.6 to 1.2 V, depending on the layer, so only the mean of many is a prediction. A state's shares are as the DFT code divides it among the atoms, and another division would give other shares.", "zero_of_the_shifts": "The blank only adds HfO₂ to HfO₂, which should shift nothing, yet its vacuum step lies 0.21 ± 0.05 V from that of the stack with no layer, for an unknown cause. So the zero of these shifts is unsure by about that much, and those from the blank were mostly more negative than the measured ones.", "threshold_shift_of_all_cells_V": {"mean": -0.477, "standard_error": 0.083, "cells": 128, "mean_from_the_stack_with_no_layer": -0.264}, "r2SCAN": {"vacuum_step_hafnia_less_silica_eV": 0.443, "slab_gap_eV": 3.406, "highest_filled_state_shares": {"O": 0.96, "Si": 0.0, "Hf": 0.04, "In": 0.0, "Li": 0.0}, "lowest_empty_state_shares": {"O": 0.58, "Si": 0.09, "Hf": 0.05, "In": 0.27, "Li": 0.01}, "threshold_shift_V": -0.957, "largest_force_left_eV_per_angstrom": 0.119, "dopants": {"In": {"effective_coordination_number": 4.28, "oxygen_bond_angstrom": 2.094, "share_of_its_oxygens_on_Si": 0.44, "share_of_its_oxygens_on_Hf": 0.67}, "Li": {"effective_coordination_number": 2.97, "oxygen_bond_angstrom": 1.946, "share_of_its_oxygens_on_Si": 0.67, "share_of_its_oxygens_on_Hf": 0.33}}, "Si_O_Si_bridges": 41, "oxygens_on_one_Si": 14, "O_O_bonds": 0}, "structure_from_the_learned_potentials": {"cell_angstrom": [10.5, 10.5, 27.0], "elements": "O O O Si O O Si O O Si Si Si O O Si Si O Si O Si O Si Si Si O O Si O Si O O O Si Si O O Si O O Si O O Si O O O O O O O O O O Si O Si Si O O Si O O O O O O O O Si O O O O Hf Hf O O O O O O O O Hf Hf O O Hf O O O Hf O O O O Hf Hf O O O O Hf O Hf O O O Hf O Hf Hf O O O O O Hf Hf Hf O O O Hf Hf O O Hf O Hf O O O Hf O Hf O O O O Hf O Hf O O In In O Li Li O O", "tags": "01101111001111000100001000001101110101111011110100001100111001111000101021211221222121121211111111222211122221221211122112212211122222112112221111111111", "positions_angstrom": [[9.99, 1.163, 5.325], [6.812, 1.327, 11.06], [4.33, 8.493, 13.315], [6.334, 0.602, 7.115], [10.15, 8.382, 9.294], [7.738, 5.202, 12.587], [10.053, 4.189, 10.444], [8.001, 9.411, 10.524], [8.33, 4.993, 7.817], [7.31, 4.896, 9.081], [0.003, 1.593, 9.156], [4.132, 8.978, 9.619], [5.136, 8.591, 10.801], [0.326, 2.768, 10.214], [10.016, 8.405, 7.706], [2.273, 7.023, 6.935], [2.165, 5.665, 6.037], [7.653, 6.45, 11.646], [5.89, 4.426, 8.401], [10.462, 2.546, 6.114], [2.137, 4.033, 8.106], [7.879, 7.685, 5.892], [4.134, 4.705, 11.659], [8.198, 4.75, 6.201], [9.816, 9.944, 7.205], [5.176, 10.099, 6.563], [4.969, 8.501, 6.785], [7.59, 0.715, 6.096], [5.885, 2.215, 12.197], [7.011, 6.189, 10.07], [8.616, 7.689, 7.329], [5.348, 3.602, 11.414], [10.408, 3.946, 13.505], [6.292, 8.782, 17.339], [2.608, 6.528, 8.46], [8.455, 4.099, 10.029], [9.007, 10.452, 5.88], [3.298, 4.206, 12.949], [3.09, 4.69, 10.392], [7.637, 0.428, 9.971], [5.556, 7.628, 16.478], [3.49, 7.952, 6.34], [5.132, 7.689, 12.205], [9.07, 7.154, 11.318], [9.05, 1.08, 9.607], [3.855, 0.109, 9.496], [8.546, 9.016, 5.128], [10.204, 4.465, 12.007], [6.987, 0.029, 8.48], [0.841, 7.789, 6.984], [8.214, 6.169, 5.358], [1.482, 3.083, 5.753], [2.55, 8.753, 10.044], [2.309, 10.408, 10.147], [6.249, 7.796, 6.047], [5.566, 3.624, 7.002], [2.081, 5.177, 9.237], [6.75, 7.604, 12.37], [1.156, 0.462, 9.18], [2.477, 4.132, 6.521], [10.492, 2.224, 7.697], [6.573, 2.651, 13.628], [2.045, 0.516, 11.622], [10.418, 9.39, 11.712], [4.555, 6.258, 11.735], [5.664, 2.043, 7.315], [4.088, 3.887, 6.374], [4.992, 8.235, 8.374], [9.461, 8.606, 10.735], [6.736, 4.058, 5.954], [0.512, 5.296, 9.696], [9.41, 3.754, 5.771], [3.69, 0.078, 19.858], [9.755, 1.75, 15.407], [2.278, 5.335, 20.343], [9.077, 3.447, 14.326], [1.371, 8.819, 14.362], [8.898, 1.837, 21.823], [8.9, 8.832, 21.824], [2.832, 3.876, 15.913], [1.162, 0.086, 20.058], [6.414, 3.587, 20.058], [0.84, 8.836, 21.87], [3.866, 7.456, 17.701], [10.194, 0.085, 21.45], [3.532, 9.538, 16.249], [2.493, 0.803, 14.22], [2.278, 8.835, 20.344], [0.754, 2.528, 13.518], [8.899, 5.337, 21.825], [8.161, 1.684, 16.413], [5.767, 4.06, 17.981], [0.551, 3.023, 16.362], [5.089, 8.959, 18.492], [8.229, 5.962, 15.741], [2.519, 6.67, 16.24], [1.113, 5.039, 16.211], [6.356, 1.638, 15.637], [8.942, 7.08, 19.866], [3.648, 8.833, 21.816], [8.942, 0.081, 19.867], [0.84, 1.836, 21.871], [0.764, 10.269, 13.285], [4.575, 1.31, 12.552], [7.282, 4.764, 14.508], [6.414, 0.088, 20.058], [3.689, 3.582, 19.86], [1.161, 3.585, 20.055], [4.942, 7.085, 21.445], [10.486, 5.52, 17.707], [7.53, 8.836, 20.351], [2.276, 1.836, 20.343], [5.7, 2.017, 18.044], [6.088, 1.836, 21.872], [2.262, 8.643, 18.219], [4.326, 1.419, 15.866], [2.722, 1.553, 18.046], [4.941, 0.084, 21.444], [10.194, 3.585, 21.449], [2.283, 1.905, 16.173], [9.493, 0.297, 14.006], [1.163, 7.085, 20.057], [6.415, 7.087, 20.06], [4.464, 0.412, 17.9], [4.942, 3.585, 21.444], [6.088, 5.335, 21.872], [5.591, 5.725, 14.157], [4.233, 10.154, 14.426], [4.366, 5.431, 17.666], [7.528, 1.836, 20.35], [3.647, 1.834, 21.814], [3.649, 5.337, 21.815], [0.842, 5.334, 21.87], [10.194, 7.084, 21.449], [6.229, 10.31, 16.815], [8.877, 6.678, 17.484], [3.691, 7.081, 19.859], [6.17, 0.077, 14.314], [7.33, 5.258, 18.265], [8.939, 3.584, 19.867], [7.529, 5.336, 20.352], [6.088, 8.838, 21.871], [1.296, 8.947, 16.378], [6.161, 3.746, 16.027], [0.749, 0.428, 16.166], [2.717, 2.262, 12.7], [4.136, 5.362, 15.387], [7.675, 8.404, 18.039], [6.663, 8.107, 9.559], [7.81, 9.936, 13.728], [0.551, 5.154, 14.348], [10.146, 8.035, 16.7]]}, "structure_after_r2SCAN": {"cell_angstrom": [10.5, 10.5, 27.0], "elements": "O O O Si O O Si O O Si Si Si O O Si Si O Si O Si O Si Si Si O O Si O Si O O O Si Si O O Si O O Si O O Si O O O O O O O O O O Si O Si Si O O Si O O O O O O O O Si O O O O Hf Hf O O O O O O O O Hf Hf O O Hf O O O Hf O O O O Hf Hf O O O O Hf O Hf O O O Hf O Hf Hf O O O O O Hf Hf Hf O O O Hf Hf O O Hf O Hf O O O Hf O Hf O O O O Hf O Hf O O In In O Li Li O O", "tags": "01101111001111000100001000001101110101111011110100001100111001111000101021211221222121121211111111222211122221221211122112212211122222112112221111111111", "positions_angstrom": [[9.99, 1.163, 5.325], [6.834, 1.252, 11.002], [4.296, 8.287, 13.269], [6.334, 0.602, 7.115], [10.171, 8.322, 9.28], [7.765, 5.085, 12.508], [10.053, 4.134, 10.427], [8.012, 9.33, 10.474], [8.33, 4.993, 7.817], [7.31, 4.896, 9.081], [0.035, 1.549, 9.138], [4.152, 8.947, 9.635], [5.158, 8.52, 10.8], [0.351, 2.73, 10.177], [10.016, 8.405, 7.706], [2.273, 7.023, 6.935], [2.165, 5.665, 6.037], [7.689, 6.383, 11.649], [5.89, 4.426, 8.401], [10.462, 2.546, 6.114], [2.137, 4.033, 8.106], [7.879, 7.685, 5.892], [4.154, 4.607, 11.618], [8.198, 4.75, 6.201], [9.816, 9.944, 7.205], [5.176, 10.099, 6.563], [4.969, 8.501, 6.785], [7.59, 0.715, 6.096], [5.879, 2.099, 12.117], [7.045, 6.187, 10.058], [8.616, 7.689, 7.329], [5.339, 3.486, 11.326], [10.399, 3.716, 13.452], [6.324, 8.401, 17.164], [2.608, 6.528, 8.46], [8.455, 4.061, 9.996], [9.007, 10.452, 5.88], [3.35, 4.104, 12.928], [3.048, 4.654, 10.4], [7.676, 0.362, 9.949], [5.56, 7.248, 16.325], [3.49, 7.952, 6.34], [5.159, 7.557, 12.169], [9.102, 7.098, 11.333], [9.099, 0.994, 9.59], [3.885, 0.072, 9.497], [8.546, 9.016, 5.128], [10.198, 4.342, 11.992], [6.987, 0.029, 8.48], [0.841, 7.789, 6.984], [8.214, 6.169, 5.358], [1.482, 3.083, 5.753], [2.567, 8.711, 10.017], [2.324, 10.364, 10.11], [6.249, 7.796, 6.047], [5.566, 3.624, 7.002], [2.067, 5.171, 9.244], [6.776, 7.524, 12.377], [1.203, 0.433, 9.108], [2.477, 4.132, 6.521], [10.492, 2.224, 7.697], [6.592, 2.487, 13.53], [2.039, 0.444, 11.574], [10.431, 9.362, 11.648], [4.644, 6.139, 11.62], [5.664, 2.043, 7.315], [4.088, 3.887, 6.374], [4.992, 8.235, 8.374], [9.475, 8.541, 10.718], [6.736, 4.058, 5.954], [0.492, 5.269, 9.685], [9.41, 3.754, 5.771], [3.77, -0.331, 19.719], [9.75, 1.501, 15.399], [2.357, 4.926, 20.204], [9.078, 3.183, 14.261], [1.386, 8.615, 14.22], [8.978, 1.427, 21.683], [8.98, 8.423, 21.684], [2.872, 3.544, 15.77], [1.242, -0.324, 19.918], [6.493, 3.178, 19.919], [0.92, 8.427, 21.73], [3.923, 7.046, 17.607], [10.274, -0.324, 21.31], [3.538, 9.335, 16.126], [2.527, 0.626, 14.136], [2.358, 8.426, 20.204], [0.745, 2.306, 13.377], [8.979, 4.928, 21.686], [8.173, 1.398, 16.401], [5.8, 3.684, 17.888], [0.606, 2.731, 16.278], [5.145, 8.574, 18.337], [8.264, 5.667, 15.64], [2.57, 6.364, 16.109], [1.174, 4.738, 16.144], [6.385, 1.37, 15.569], [9.021, 6.67, 19.726], [3.728, 8.424, 21.677], [9.022, -0.329, 19.727], [0.92, 1.427, 21.731], [0.778, 10.151, 13.274], [4.569, 1.196, 12.452], [7.296, 4.509, 14.401], [6.494, -0.322, 19.918], [3.769, 3.173, 19.72], [1.241, 3.176, 19.916], [5.022, 6.676, 21.305], [10.532, 5.165, 17.629], [7.61, 8.427, 20.211], [2.356, 1.427, 20.203], [5.769, 1.638, 17.867], [6.168, 1.426, 21.732], [2.338, 8.263, 18.074], [4.375, 1.16, 15.759], [2.781, 1.19, 17.962], [5.021, -0.325, 21.304], [10.274, 3.175, 21.31], [2.322, 1.589, 16.112], [9.47, 0.11, 13.956], [1.243, 6.675, 19.917], [6.495, 6.678, 19.92], [4.507, 0.019, 17.77], [5.022, 3.176, 21.304], [6.168, 4.926, 21.732], [5.611, 5.463, 14.02], [4.258, 9.975, 14.33], [4.379, 5.038, 17.551], [7.608, 1.427, 20.21], [3.727, 1.424, 21.674], [3.728, 4.927, 21.675], [0.921, 4.925, 21.73], [10.274, 6.675, 21.309], [6.247, 9.925, 16.622], [8.93, 6.328, 17.389], [3.771, 6.672, 19.719], [6.19, -0.107, 14.152], [7.375, 4.872, 18.13], [9.019, 3.174, 19.727], [7.609, 4.927, 20.212], [6.168, 8.428, 21.731], [1.357, 8.621, 16.248], [6.192, 3.465, 15.918], [0.771, 0.126, 16.03], [2.732, 2.16, 12.677], [4.168, 5.042, 15.252], [7.706, 8.03, 17.88], [6.666, 8.065, 9.586], [7.82, 9.704, 13.628], [0.557, 4.896, 14.315], [10.235, 7.673, 16.594]]}, "run_times": ["melt and quench of 2 cells with the learned potential PET-MAD, 64 runs (152 atoms): 3,425 to 6,943 s each on 4 vCPUs (AMD EPYC, Intel Xeon).", "r²SCAN relaxation, 128 runs (152 atoms): 103 to 882 s each on 16 vCPUs (AMD EPYC, Intel Xeon).", "HSE06 single point, 4 runs (152 atoms): 341 to 690 s each on 16 vCPUs (AMD EPYC, Intel Xeon)."]}